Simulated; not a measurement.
{"formula": "Ta5W", "space_group": "Cmmm", "property": "orbital make-up of the electronic states", "method": {"name": "r²SCAN, with Löwdin's projections of the states", "program": "our DFT code", "known_error": "In our tests on 61 crystals, our DFT code and VASP agreed within 0.05 eV on a centre and 1 point on a share nine times in ten, but another choice of orbitals often changes a share by 10 to 60% of itself, and typically moves a centre by 0.1 eV, or by 0.3 for an early metal's d and 0.7 for a metal's p."}, "notes": ["Our DFT code projects the states on free atoms' orbitals, made orthogonal by Löwdin's method, and our own script averages over energy, so counts and shares are approximate.", "A shell's centre is the mean energy of the middle 80% of its filled states, over all its element's atoms, and its marks are the means around their 10% and 90% points. Its count includes its share of the bonds, so a formally empty shell has one too.", "Energies are from the Fermi level, and states are counted down to −17 eV. A shell may have gaps between its marks, so its centre is a mean and needn't be a level. Weight in a distant band can pull a mark far out, and the centre too.", "Densities of states are of both spins, and are converged to about 5%, except beside narrow peaks and in dips. Those at the Fermi level are averaged over about 0.1 eV, so beside a steep edge they take in its tail.", "The rest of the states lies in shells that aren't named, such as most elements' outer s, or in no orbital, as between the atoms. Most metals' empty p shells aren't projected on, so their neighbours' counts and shares take in part of that weight.", "These states are calculated without spin–orbit coupling, which would split Ta 5d and W 5d."], "values": {"filled_shells": {"Ta 5d": {"electrons_per_atom": 4.0, "centre_eV": -1.85, "lower_mark_eV": -4.0, "upper_mark_eV": -0.4}, "W 5d": {"electrons_per_atom": 5.0, "centre_eV": -1.97, "lower_mark_eV": -4.0, "upper_mark_eV": -0.5}}, "states_at_the_fermi_level_per_eV_per_atom": 1.07, "mean_states_per_eV_per_atom_in_ranges_from_the_fermi_level": {"−1.5 to 0 eV": 1.35, "−0.3 to 0 eV": 1.21, "0 to 0.3 eV": 0.96, "0 to 1.5 eV": 0.52}, "shares_at_the_fermi_level_percent": {"Ta 5d": 76, "W 5d": 10, "the rest": 15}, "states_at_the_fermi_level_per_eV_per_atom_of_its_element": {"Ta 5d": 0.97, "W 5d": 0.61}}, "structure": {"cell": {"a": 4.637, "b": 13.969, "c": 3.267}, "sites": [["Ta", "2a", 0, 0, 0], ["Ta", "4i", 0, 0.3386, 0], ["Ta", "4j", 0, 0.1694, 0.5], ["W", "2c", 0.5, 0, 0.5]], "relaxed_in": "r²SCAN", "starting_structure": "a calculated one from the Alexandria database"}, "ground_state": {"method": "r²SCAN", "program": "our DFT code", "energy_above_hull_meV_per_atom": 14, "magnetic_order": "none"}, "notes_on_the_results": {"notes": ["Within 1.5 eV of the Fermi level the density of states, per eV and atom and averaged over about 0.1 eV, is highest (1.54) at the lower end of that range. Within 1.5 eV of the Fermi level it is lowest (0.27) at +1.25 eV."]}, "run_times": {"this_property": ["Our DFT code, r²SCAN single point with density of states (6 atoms, 704 k-points, 4,500-point k-mesh for the density of states): 25 s on 16 vCPUs (AMD EPYC)."]}}